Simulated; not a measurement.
{"material": "amorphous Er₂Hf₂O₇ on GaN", "family": "amorphous insulators on GaN and silicon carbide", "design": {"channel": "GaN", "host": "Hf", "guest": "Er", "share": 0.5, "nitrogen": 0}, "what": "one periodic stack of amorphous Er₂Hf₂O₇ and GaN(0001), with two interfaces", "formula": "Er18Ga120Hf18H18N120O72", "method": "Quenched from the melt with the learned potential PET-MAD, and partly relaxed in r²SCAN (our DFT code) with the channel's inner planes held. The barriers use this stack's line-up, HSE06 edges for the channel, and dielectric-dependent PBE0 edges for the vibrating glass. The channel is two mirrored halves, whose backs are capped with hydrogen and face each other across a gap.", "check_against_measurements": {"summary": "Barriers for holes were compared with 18 photoemission values from three groups, mostly of simple oxides on GaN. A change of insulator within one group's values was 0.63 eV off, against 1.03 eV for predicting no change, but among the metal oxides alone it was hardly better than predicting no change. Barriers for electrons failed the same check (1.6 eV off, no better than no change), and oxynitrides, the interface's own dipole and the other properties are unchecked.", "properties": {"barrier for holes": {"bar": "missed, with an error in a change of 0.63 eV, where 0.5 was allowed and predicting no change gives 1.03", "least_change_taken_as_resolved": "0.65 eV"}}, "failed": {"barrier for electrons": "an error in a change of 1.63 eV, against a bar of 0.50 and 1.60 for predicting no change"}}, "caveats": ["The learned potential treated Er as Y. DFT has Er with its 4f shell in the core, so the edges leave out any 4f levels.", "The hybrid's gaps of these glasses can miss those of real films by about 2 eV either way. Silica's is 9.9 eV against a measured 8.9 (Afanas'ev and Stesmans, 2000), and MgO's barriers on GaN are 2.3 eV for holes and 0.1 for electrons, against a measured 1.2 and 2.8 (Supardan and colleagues, 2019)."], "caution": "Some of these results are doubtful; see the notes after them.", "against_photoemission": "This very pair wasn't compared. In the check's HfO₂ on GaN, the barrier for holes is 0.31 eV above the median of 2 series of measurements (whose values span 1.3 eV). This design may miss by another amount.", "quench_ps": 13.8, "barriers_ev": {"electrons": 1.847, "holes": 1.043}, "r2scan_gap_at_one_k_point_ev": 1.828, "largest_force_left_ev_angstrom": 0.213, "structure_from_learned_potential": {"lattice_angstrom": [[9.567, 5.524, 0.0], [-9.567, 5.524, 0.0], [0.0, 0.0, 44.786]], "sites_fractional": [["Ga", 0.9963, 0.4965, 0.6193], ["Ga", 0.1674, 0.8326, 0.6263], ["Ga", 0.0028, 0.9991, 0.6267], ["Ga", 0.1655, 0.3254, 0.6238], ["Ga", 0.3295, 0.6586, 0.627], ["Ga", 0.3533, 0.1739, 0.6261], ["Ga", 0.4951, 0.4988, 0.6252], ["Ga", 0.666, 0.8384, 0.6283], ["Ga", 0.4977, 0.9954, 0.6285], ["Ga", 0.6439, 0.3166, 0.6261], ["Ga", 0.8293, 0.6667, 0.6266], ["Ga", 0.8316, 0.1655, 0.6273], ["N", 0.1643, 0.6643, 0.612], ["N", 0.3339, 0.9976, 0.6127], ["N", 0.1746, 0.1609, 0.6123], ["N", 0.3287, 0.4961, 0.6108], ["N", 0.4952, 0.8278, 0.6126], ["N", 0.5006, 0.3428, 0.6082], ["N", 0.6641, 0.669, 0.613], ["N", 0.836, 0.0011, 0.6127], ["N", 0.6636, 0.1618, 0.6123], ["N", 0.8234, 0.4915, 0.6151], ["N", 0.9991, 0.8294, 0.6121], ["N", 0.9977, 0.3302, 0.6116], ["Ga", 0.1688, 0.6682, 0.5678], ["Ga", 0.3342, 0.0001, 0.5689], ["Ga", 0.1681, 0.165, 0.5686], ["Ga", 0.3335, 0.5001, 0.5679], ["Ga", 0.5, 0.833, 0.5692], ["Ga", 0.4995, 0.3345, 0.5665], ["Ga", 0.6657, 0.6675, 0.569], ["Ga", 0.8333, 0.9995, 0.569], ["Ga", 0.666, 0.1653, 0.5688], ["Ga", 0.8299, 0.4989, 0.5684], ["Ga", 0.0002, 0.8334, 0.5686], ["Ga", 0.9994, 0.331, 0.5675], ["N", 0.0, 0.5, 0.5542], ["N", 0.1667, 0.8333, 0.5542], ["N", 0.0, 0.0, 0.5542], ["N", 0.1667, 0.3333, 0.5542], ["N", 0.3333, 0.6667, 0.5542], ["N", 0.3333, 0.1667, 0.5542], ["N", 0.5, 0.5, 0.5542], ["N", 0.6667, 0.8333, 0.5542], ["N", 0.5, 0.0, 0.5542], ["N", 0.6667, 0.3333, 0.5542], ["N", 0.8333, 0.6667, 0.5542], ["N", 0.8333, 0.1667, 0.5542], ["Ga", 0.0, 0.5, 0.5105], ["Ga", 0.1667, 0.8333, 0.5105], ["Ga", 0.0, 0.0, 0.5105], ["Ga", 0.1667, 0.3333, 0.5105], ["Ga", 0.3333, 0.6667, 0.5105], ["Ga", 0.3333, 0.1667, 0.5105], ["Ga", 0.5, 0.5, 0.5105], ["Ga", 0.6667, 0.8333, 0.5105], ["Ga", 0.5, 0.0, 0.5105], ["Ga", 0.6667, 0.3333, 0.5105], ["Ga", 0.8333, 0.6667, 0.5105], ["Ga", 0.8333, 0.1667, 0.5105], ["N", 0.1667, 0.6667, 0.4962], ["N", 0.3333, 1.0, 0.4962], ["N", 0.1667, 0.1667, 0.4962], ["N", 0.3333, 0.5, 0.4962], ["N", 0.5, 0.8333, 0.4962], ["N", 0.5, 0.3333, 0.4962], ["N", 0.6667, 0.6667, 0.4962], ["N", 0.8333, 1.0, 0.4962], ["N", 0.6667, 0.1667, 0.4962], ["N", 0.8333, 0.5, 0.4962], ["N", 0.0, 0.8333, 0.4962], ["N", 1.0, 0.3333, 0.4962], ["Ga", 0.1667, 0.6667, 0.4525], ["Ga", 0.3333, 1.0, 0.4525], ["Ga", 0.1667, 0.1667, 0.4525], ["Ga", 0.3333, 0.5, 0.4525], ["Ga", 0.5, 0.8333, 0.4525], ["Ga", 0.5, 0.3333, 0.4525], ["Ga", 0.6667, 0.6667, 0.4525], ["Ga", 0.8333, 1.0, 0.4525], ["Ga", 0.6667, 0.1667, 0.4525], ["Ga", 0.8333, 0.5, 0.4525], ["Ga", 0.0, 0.8333, 0.4525], ["Ga", 1.0, 0.3333, 0.4525], ["N", 0.0, 0.5, 0.4382], ["N", 0.1667, 0.8333, 0.4382], ["N", 0.0, 0.0, 0.4382], ["N", 0.1667, 0.3333, 0.4382], ["N", 0.3333, 0.6667, 0.4382], ["N", 0.3333, 0.1667, 0.4382], ["N", 0.5, 0.5, 0.4382], ["N", 0.6667, 0.8333, 0.4382], ["N", 0.5, 0.0, 0.4382], ["N", 0.6667, 0.3333, 0.4382], ["N", 0.8333, 0.6667, 0.4382], ["N", 0.8333, 0.1667, 0.4382], ["Ga", 0.0, 0.5, 0.3945], ["Ga", 0.1667, 0.8333, 0.3945], ["Ga", 0.0, 0.0, 0.3945], ["Ga", 0.1667, 0.3333, 0.3945], ["Ga", 0.3333, 0.6667, 0.3945], ["Ga", 0.3333, 0.1667, 0.3945], ["Ga", 0.5, 0.5, 0.3945], ["Ga", 0.6667, 0.8333, 0.3945], ["Ga", 0.5, 0.0, 0.3945], ["Ga", 0.6667, 0.3333, 0.3945], ["Ga", 0.8333, 0.6667, 0.3945], ["Ga", 0.8333, 0.1667, 0.3945], ["N", 0.1667, 0.6667, 0.3802], ["N", 0.3333, 1.0, 0.3802], ["N", 0.1667, 0.1667, 0.3802], ["N", 0.3333, 0.5, 0.3802], ["N", 0.5, 0.8333, 0.3802], ["N", 0.5, 0.3333, 0.3802], ["N", 0.6667, 0.6667, 0.3802], ["N", 0.8333, 1.0, 0.3802], ["N", 0.6667, 0.1667, 0.3802], ["N", 0.8333, 0.5, 0.3802], ["N", 0.0, 0.8333, 0.3802], ["N", 1.0, 0.3333, 0.3802], ["H", 0.3333, 1.0, 0.3575], ["H", 0.1667, 0.1667, 0.3575], ["H", 0.3333, 0.5, 0.3575], ["H", 0.5, 0.8333, 0.3575], ["H", 0.6667, 0.6667, 0.3575], ["H", 0.6667, 0.1667, 0.3575], ["H", 0.8333, 0.5, 0.3575], ["H", 0.0, 0.8333, 0.3575], ["H", 1.0, 0.3333, 0.3575], ["Ga", 0.0052, 0.5015, 0.0], ["Ga", 0.1729, 0.8347, 0.9992], ["Ga", 0.002, 0.0014, 0.9998], ["Ga", 0.174, 0.3359, 0.998], ["Ga", 0.3388, 0.6667, 0.0004], ["Ga", 0.3355, 0.1672, 0.0077], ["Ga", 0.5068, 0.5055, 0.999], ["Ga", 0.6731, 0.8374, 0.9993], ["Ga", 0.5065, 0.0058, 1.0], ["Ga", 0.6708, 0.3316, 0.9991], ["Ga", 0.8375, 0.6665, 0.9985], ["Ga", 0.8384, 0.1754, 0.0004], ["N", 0.1722, 0.6695, 0.0142], ["N", 0.3343, 0.9996, 0.0153], ["N", 0.1684, 0.1679, 0.0146], ["N", 0.3399, 0.5012, 0.0145], ["N", 0.5047, 0.836, 0.0134], ["N", 0.5036, 0.3362, 0.0133], ["N", 0.6732, 0.6694, 0.0138], ["N", 0.8372, 0.0042, 0.0144], ["N", 0.6706, 0.1703, 0.0156], ["N", 0.8373, 0.5015, 0.014], ["N", 0.0041, 0.8334, 0.013], ["N", 0.0112, 0.3394, 0.0143], ["Ga", 0.1673, 0.6668, 0.0577], ["Ga", 0.3332, 0.9979, 0.0589], ["Ga", 0.1648, 0.167, 0.0586], ["Ga", 0.3339, 0.4998, 0.0577], ["Ga", 0.501, 0.8336, 0.0574], ["Ga", 0.5026, 0.3359, 0.0583], ["Ga", 0.668, 0.6675, 0.0575], ["Ga", 0.8334, 0.0005, 0.0577], ["Ga", 0.6675, 0.1674, 0.0582], ["Ga", 0.8343, 0.5007, 0.0575], ["Ga", 0.0003, 0.833, 0.0572], ["Ga", 0.0018, 0.3343, 0.0577], ["N", 0.0, 0.5, 0.0723], ["N", 0.1667, 0.8333, 0.0723], ["N", 0.0, 0.0, 0.0723], ["N", 0.1667, 0.3333, 0.0723], ["N", 0.3333, 0.6667, 0.0723], ["N", 0.3333, 0.1667, 0.0723], ["N", 0.5, 0.5, 0.0723], ["N", 0.6667, 0.8333, 0.0723], ["N", 0.5, 0.0, 0.0723], ["N", 0.6667, 0.3333, 0.0723], ["N", 0.8333, 0.6667, 0.0723], ["N", 0.8333, 0.1667, 0.0723], ["Ga", 0.0, 0.5, 0.116], ["Ga", 0.1667, 0.8333, 0.116], ["Ga", 0.0, 0.0, 0.116], ["Ga", 0.1667, 0.3333, 0.116], ["Ga", 0.3333, 0.6667, 0.116], ["Ga", 0.3333, 0.1667, 0.116], ["Ga", 0.5, 0.5, 0.116], ["Ga", 0.6667, 0.8333, 0.116], ["Ga", 0.5, 0.0, 0.116], ["Ga", 0.6667, 0.3333, 0.116], ["Ga", 0.8333, 0.6667, 0.116], ["Ga", 0.8333, 0.1667, 0.116], ["N", 0.1667, 0.6667, 0.1303], ["N", 0.3333, 1.0, 0.1303], ["N", 0.1667, 0.1667, 0.1303], ["N", 0.3333, 0.5, 0.1303], ["N", 0.5, 0.8333, 0.1303], ["N", 0.5, 0.3333, 0.1303], ["N", 0.6667, 0.6667, 0.1303], ["N", 0.8333, 1.0, 0.1303], ["N", 0.6667, 0.1667, 0.1303], ["N", 0.8333, 0.5, 0.1303], ["N", 0.0, 0.8333, 0.1303], ["N", 1.0, 0.3333, 0.1303], ["Ga", 0.1667, 0.6667, 0.174], ["Ga", 0.3333, 1.0, 0.174], ["Ga", 0.1667, 0.1667, 0.174], ["Ga", 0.3333, 0.5, 0.174], ["Ga", 0.5, 0.8333, 0.174], ["Ga", 0.5, 0.3333, 0.174], ["Ga", 0.6667, 0.6667, 0.174], ["Ga", 0.8333, 1.0, 0.174], ["Ga", 0.6667, 0.1667, 0.174], ["Ga", 0.8333, 0.5, 0.174], ["Ga", 0.0, 0.8333, 0.174], ["Ga", 1.0, 0.3333, 0.174], ["N", 0.0, 0.5, 0.1883], ["N", 0.1667, 0.8333, 0.1883], ["N", 0.0, 0.0, 0.1883], ["N", 0.1667, 0.3333, 0.1883], ["N", 0.3333, 0.6667, 0.1883], ["N", 0.3333, 0.1667, 0.1883], ["N", 0.5, 0.5, 0.1883], ["N", 0.6667, 0.8333, 0.1883], ["N", 0.5, 0.0, 0.1883], ["N", 0.6667, 0.3333, 0.1883], ["N", 0.8333, 0.6667, 0.1883], ["N", 0.8333, 0.1667, 0.1883], ["Ga", 0.0, 0.5, 0.232], ["Ga", 0.1667, 0.8333, 0.232], ["Ga", 0.0, 0.0, 0.232], ["Ga", 0.1667, 0.3333, 0.232], ["Ga", 0.3333, 0.6667, 0.232], ["Ga", 0.3333, 0.1667, 0.232], ["Ga", 0.5, 0.5, 0.232], ["Ga", 0.6667, 0.8333, 0.232], ["Ga", 0.5, 0.0, 0.232], ["Ga", 0.6667, 0.3333, 0.232], ["Ga", 0.8333, 0.6667, 0.232], ["Ga", 0.8333, 0.1667, 0.232], ["N", 0.1667, 0.6667, 0.2463], ["N", 0.3333, 1.0, 0.2463], ["N", 0.1667, 0.1667, 0.2463], ["N", 0.3333, 0.5, 0.2463], ["N", 0.5, 0.8333, 0.2463], ["N", 0.5, 0.3333, 0.2463], ["N", 0.6667, 0.6667, 0.2463], ["N", 0.8333, 1.0, 0.2463], ["N", 0.6667, 0.1667, 0.2463], ["N", 0.8333, 0.5, 0.2463], ["N", 0.0, 0.8333, 0.2463], ["N", 1.0, 0.3333, 0.2463], ["H", 0.3333, 1.0, 0.269], ["H", 0.1667, 0.1667, 0.269], ["H", 0.3333, 0.5, 0.269], ["H", 0.5, 0.8333, 0.269], ["H", 0.6667, 0.6667, 0.269], ["H", 0.6667, 0.1667, 0.269], ["H", 0.8333, 0.5, 0.269], ["H", 0.0, 0.8333, 0.269], ["H", 1.0, 0.3333, 0.269], ["Er", 0.8251, 0.9644, 0.7644], ["O", 0.8305, 0.6871, 0.6676], ["O", 0.0551, 0.5317, 0.8425], ["O", 0.1639, 0.8192, 0.668], ["O", 0.6247, 0.821, 0.79], ["Er", 0.5174, 0.2817, 0.7049], ["O", 0.0219, 0.6624, 0.9077], ["O", 0.5259, 0.5398, 0.9576], ["O", 0.7981, 0.1604, 0.8431], ["Hf", 0.6769, 0.0309, 0.6948], ["O", 0.8392, 0.6659, 0.9554], ["O", 0.5401, 0.1756, 0.8033], ["O", 0.8212, 0.1673, 0.6677], ["O", 0.5548, 0.2279, 0.8987], ["Hf", 0.5114, 0.057, 0.7588], ["O", 0.699, 0.8433, 0.9582], ["O", 0.3182, 0.9581, 0.7359], ["O", 0.5219, 0.6778, 0.9068], ["O", 0.8644, 0.7673, 0.7846], ["O", 0.0844, 0.6605, 0.7826], ["O", 0.7253, 0.4428, 0.7831], ["O", 0.4648, 0.22, 0.7532], ["O", 0.5012, 0.2232, 0.6565], ["Er", 0.0389, 0.1527, 0.7036], ["O", 0.6837, 0.3613, 0.9592], ["O", 0.7256, 0.5414, 0.9015], ["O", 0.0078, 0.0066, 0.9591], ["O", 0.3983, 0.3858, 0.8999], ["Hf", 0.2469, 0.1314, 0.7506], ["Er", 0.3414, 0.7983, 0.6985], ["Hf", 0.1234, 0.8037, 0.7512], ["Hf", 0.1882, 0.6701, 0.933], ["O", 0.6981, 0.7486, 0.7382], ["Er", 0.0559, 0.3821, 0.8764], ["O", 0.349, 0.8232, 0.9082], ["Hf", 0.2222, 0.6849, 0.8182], ["O", 0.6855, 0.0151, 0.8991], ["O", 0.6628, 0.8506, 0.6695], ["Er", 0.4024, 0.0339, 0.923], ["O", 0.6567, 0.4928, 0.7172], ["Er", 0.9138, 0.5939, 0.8646], ["O", 0.4943, 0.9631, 0.6688], ["Er", 0.1005, 0.2259, 0.8051], ["O", 0.8448, 0.855, 0.9066], ["O", 0.009, 0.9875, 0.6678], ["Er", 0.0366, 0.8702, 0.9294], ["O", 0.0637, 0.1366, 0.7567], ["Er", 0.7969, 0.3039, 0.8054], ["O", 0.3084, 0.2665, 0.7882], ["Er", 0.8691, 0.985, 0.8641], ["Hf", 0.6966, 0.1898, 0.8785], ["O", 0.2145, 0.0291, 0.9059], ["O", 0.507, 0.0149, 0.8604], ["O", 0.1643, 0.6778, 0.7258], ["O", 0.128, 0.0449, 0.8424], ["Er", 0.6789, 0.6985, 0.8202], ["Hf", 0.0098, 0.8265, 0.689], ["Hf", 0.8347, 0.4792, 0.9338], ["Hf", 0.5012, 0.8234, 0.883], ["O", 0.2198, 0.3404, 0.9585], ["O", 0.9348, 0.7007, 0.7283], ["Er", 0.8581, 0.0556, 0.9353], ["Hf", 0.494, 0.6919, 0.7585], ["O", 0.1887, 0.8353, 0.9571], ["O", 0.2981, 0.2586, 0.712], ["O", 0.1718, 0.966, 0.7832], ["O", 0.9959, 0.3403, 0.7879], ["O", 0.3933, 0.9017, 0.7961], ["O", 0.0017, 0.1618, 0.8941], ["Hf", 0.2933, 0.4478, 0.6906], ["O", 0.1519, 0.2983, 0.6636], ["O", 0.0961, 0.9655, 0.7225], ["O", 0.8277, 0.0347, 0.7195], ["O", 0.9145, 0.0021, 0.8127], ["O", 0.4274, 0.6033, 0.7181], ["O", 0.6544, 0.8423, 0.8516], ["O", 0.4975, 0.0413, 0.9619], ["Hf", 0.3492, 0.4898, 0.9326], ["O", 0.5171, 0.8748, 0.7343], ["Hf", 0.7513, 0.5987, 0.7545], ["O", 0.1691, 0.3256, 0.8474], ["Er", 0.1177, 0.4984, 0.755], ["O", 0.7013, 0.0924, 0.7785], ["O", 0.5593, 0.5496, 0.7778], ["Hf", 0.5111, 0.3496, 0.8006], ["O", 0.575, 0.4911, 0.8361], ["O", 0.1504, 0.8105, 0.8349], ["O", 0.6154, 0.1487, 0.7187], ["O", 0.2986, 0.6171, 0.6672], ["Er", 0.3442, 0.0284, 0.8317], ["Er", 0.6395, 0.6641, 0.6926], ["O", 0.0104, 0.5286, 0.9584], ["Hf", 0.0202, 0.8788, 0.8161], ["O", 0.8601, 0.3614, 0.9004], ["Er", 0.5954, 0.9626, 0.8192], ["O", 0.1287, 0.3808, 0.7176], ["O", 0.2071, 0.5214, 0.9082], ["O", 0.3223, 0.6402, 0.9592], ["O", 0.8524, 0.2049, 0.961], ["O", 0.4756, 0.4828, 0.6666], ["O", 0.8721, 0.7567, 0.8467], ["Er", 0.2187, 0.1977, 0.8786], ["O", 0.3812, 0.7366, 0.8464], ["Hf", 0.6878, 0.6948, 0.9307], ["Hf", 0.558, 0.3882, 0.8755], ["O", 0.7283, 0.3705, 0.8513], ["O", 0.3091, 0.6097, 0.7818], ["O", 0.4092, 0.24, 0.847]]}, "structure_after_r2scan": {"lattice_angstrom": [[9.567, 5.524, 0.0], [-9.567, 5.524, 0.0], [0.0, 0.0, 44.786]], "sites_fractional": [["Ga", 0.9946, 0.4968, 0.6203], ["Ga", 0.1642, 0.8339, 0.6272], ["Ga", 0.0002, 0.0011, 0.6278], ["Ga", 0.1624, 0.3265, 0.6246], ["Ga", 0.328, 0.6603, 0.6286], ["Ga", 0.3505, 0.1742, 0.6265], ["Ga", 0.4914, 0.4975, 0.6256], ["Ga", 0.663, 0.8377, 0.6292], ["Ga", 0.495, 0.9947, 0.629], ["Ga", 0.6409, 0.3166, 0.6267], ["Ga", 0.8264, 0.6676, 0.6271], ["Ga", 0.8288, 0.1649, 0.6287], ["N", 0.1626, 0.6658, 0.6129], ["N", 0.3314, 0.9977, 0.613], ["N", 0.1723, 0.1623, 0.6129], ["N", 0.3256, 0.4974, 0.6114], ["N", 0.4933, 0.8278, 0.613], ["N", 0.4981, 0.342, 0.6084], ["N", 0.661, 0.6685, 0.6133], ["N", 0.8331, 0.001, 0.6133], ["N", 0.6615, 0.1619, 0.613], ["N", 0.8217, 0.4926, 0.6155], ["N", 0.9967, 0.831, 0.6127], ["N", 0.9939, 0.3297, 0.6119], ["Ga", 0.1687, 0.6685, 0.5684], ["Ga", 0.3339, 0.0001, 0.5691], ["Ga", 0.168, 0.1652, 0.569], ["Ga", 0.3329, 0.5003, 0.5684], ["Ga", 0.4996, 0.8327, 0.5696], ["Ga", 0.4994, 0.3345, 0.5667], ["Ga", 0.6651, 0.6675, 0.5693], ["Ga", 0.8329, 0.9996, 0.5695], ["Ga", 0.6658, 0.1652, 0.5693], ["Ga", 0.8295, 0.4989, 0.5687], ["Ga", 1.0, 0.8337, 0.5691], ["Ga", 0.9988, 0.3308, 0.5679], ["N", 0.0, 0.5, 0.5542], ["N", 0.1667, 0.8333, 0.5542], ["N", 0.0, 0.0, 0.5542], ["N", 0.1667, 0.3333, 0.5542], ["N", 0.3333, 0.6667, 0.5542], ["N", 0.3333, 0.1667, 0.5542], ["N", 0.5, 0.5, 0.5542], ["N", 0.6667, 0.8333, 0.5542], ["N", 0.5, 0.0, 0.5542], ["N", 0.6667, 0.3333, 0.5542], ["N", 0.8333, 0.6667, 0.5542], ["N", 0.8333, 0.1667, 0.5542], ["Ga", 0.0, 0.5, 0.5105], ["Ga", 0.1667, 0.8333, 0.5105], ["Ga", 0.0, 0.0, 0.5105], ["Ga", 0.1667, 0.3333, 0.5105], ["Ga", 0.3333, 0.6667, 0.5105], ["Ga", 0.3333, 0.1667, 0.5105], ["Ga", 0.5, 0.5, 0.5105], ["Ga", 0.6667, 0.8333, 0.5105], ["Ga", 0.5, 0.0, 0.5105], ["Ga", 0.6667, 0.3333, 0.5105], ["Ga", 0.8333, 0.6667, 0.5105], ["Ga", 0.8333, 0.1667, 0.5105], ["N", 0.1667, 0.6667, 0.4962], ["N", 0.3333, 1.0, 0.4962], ["N", 0.1667, 0.1667, 0.4962], ["N", 0.3333, 0.5, 0.4962], ["N", 0.5, 0.8333, 0.4962], ["N", 0.5, 0.3333, 0.4962], ["N", 0.6667, 0.6667, 0.4962], ["N", 0.8333, 1.0, 0.4962], ["N", 0.6667, 0.1667, 0.4962], ["N", 0.8333, 0.5, 0.4962], ["N", 0.0, 0.8333, 0.4962], ["N", 1.0, 0.3333, 0.4962], ["Ga", 0.1667, 0.6667, 0.4525], ["Ga", 0.3333, 1.0, 0.4525], ["Ga", 0.1667, 0.1667, 0.4525], ["Ga", 0.3333, 0.5, 0.4525], ["Ga", 0.5, 0.8333, 0.4525], ["Ga", 0.5, 0.3333, 0.4525], ["Ga", 0.6667, 0.6667, 0.4525], ["Ga", 0.8333, 1.0, 0.4525], ["Ga", 0.6667, 0.1667, 0.4525], ["Ga", 0.8333, 0.5, 0.4525], ["Ga", 0.0, 0.8333, 0.4525], ["Ga", 1.0, 0.3333, 0.4525], ["N", 0.0, 0.5, 0.4382], ["N", 0.1667, 0.8333, 0.4382], ["N", 0.0, 0.0, 0.4382], ["N", 0.1667, 0.3333, 0.4382], ["N", 0.3333, 0.6667, 0.4382], ["N", 0.3333, 0.1667, 0.4382], ["N", 0.5, 0.5, 0.4382], ["N", 0.6667, 0.8333, 0.4382], ["N", 0.5, 0.0, 0.4382], ["N", 0.6667, 0.3333, 0.4382], ["N", 0.8333, 0.6667, 0.4382], ["N", 0.8333, 0.1667, 0.4382], ["Ga", 0.0, 0.5, 0.3945], ["Ga", 0.1667, 0.8333, 0.3945], ["Ga", 0.0, 0.0, 0.3945], ["Ga", 0.1667, 0.3333, 0.3945], ["Ga", 0.3333, 0.6667, 0.3945], ["Ga", 0.3333, 0.1667, 0.3945], ["Ga", 0.5, 0.5, 0.3945], ["Ga", 0.6667, 0.8333, 0.3945], ["Ga", 0.5, 0.0, 0.3945], ["Ga", 0.6667, 0.3333, 0.3945], ["Ga", 0.8333, 0.6667, 0.3945], ["Ga", 0.8333, 0.1667, 0.3945], ["N", 0.1667, 0.6667, 0.3802], ["N", 0.3333, 1.0, 0.3802], ["N", 0.1667, 0.1667, 0.3802], ["N", 0.3333, 0.5, 0.3802], ["N", 0.5, 0.8333, 0.3802], ["N", 0.5, 0.3333, 0.3802], ["N", 0.6667, 0.6667, 0.3802], ["N", 0.8333, 1.0, 0.3802], ["N", 0.6667, 0.1667, 0.3802], ["N", 0.8333, 0.5, 0.3802], ["N", 0.0, 0.8333, 0.3802], ["N", 1.0, 0.3333, 0.3802], ["H", 0.3333, 1.0, 0.3575], ["H", 0.1667, 0.1667, 0.3575], ["H", 0.3333, 0.5, 0.3575], ["H", 0.5, 0.8333, 0.3575], ["H", 0.6667, 0.6667, 0.3575], ["H", 0.6667, 0.1667, 0.3575], ["H", 0.8333, 0.5, 0.3575], ["H", 0.0, 0.8333, 0.3575], ["H", 1.0, 0.3333, 0.3575], ["Ga", 0.0053, 0.5008, 0.9995], ["Ga", 0.17, 0.8322, 0.9999], ["Ga", 0.0056, 0.0031, 0.9996], ["Ga", 0.1767, 0.3336, 0.9982], ["Ga", 0.3377, 0.667, 0.9999], ["Ga", 0.3467, 0.1604, 0.0008], ["Ga", 0.5062, 0.5051, 0.9989], ["Ga", 0.6736, 0.8395, 0.9986], ["Ga", 0.497, 0.0145, 0.0013], ["Ga", 0.6699, 0.3344, 0.9994], ["Ga", 0.8368, 0.6674, 0.9984], ["Ga", 0.8358, 0.1723, 0.0001], ["N", 0.1711, 0.6672, 0.0141], ["N", 0.3261, 0.9911, 0.018], ["N", 0.1776, 0.1671, 0.0129], ["N", 0.3404, 0.503, 0.0143], ["N", 0.5042, 0.8421, 0.0114], ["N", 0.5041, 0.3377, 0.0135], ["N", 0.6724, 0.671, 0.0135], ["N", 0.8387, 0.0043, 0.0142], ["N", 0.6691, 0.1709, 0.0153], ["N", 0.8389, 0.5033, 0.0139], ["N", 0.0023, 0.8325, 0.0131], ["N", 0.01, 0.3367, 0.0134], ["Ga", 0.1671, 0.6669, 0.0576], ["Ga", 0.3317, 0.9986, 0.0598], ["Ga", 0.1682, 0.1669, 0.0571], ["Ga", 0.3341, 0.5, 0.0576], ["Ga", 0.5008, 0.8348, 0.0568], ["Ga", 0.5005, 0.3343, 0.0575], ["Ga", 0.6678, 0.6673, 0.0573], ["Ga", 0.834, 0.0006, 0.0575], ["Ga", 0.6674, 0.1677, 0.0583], ["Ga", 0.8343, 0.5008, 0.0574], ["Ga", 0.0003, 0.833, 0.0572], ["Ga", 0.0019, 0.3342, 0.0572], ["N", 0.0, 0.5, 0.0723], ["N", 0.1667, 0.8333, 0.0723], ["N", 0.0, 0.0, 0.0723], ["N", 0.1667, 0.3333, 0.0723], ["N", 0.3333, 0.6667, 0.0723], ["N", 0.3333, 0.1667, 0.0723], ["N", 0.5, 0.5, 0.0723], ["N", 0.6667, 0.8333, 0.0723], ["N", 0.5, 0.0, 0.0723], ["N", 0.6667, 0.3333, 0.0723], ["N", 0.8333, 0.6667, 0.0723], ["N", 0.8333, 0.1667, 0.0723], ["Ga", 0.0, 0.5, 0.116], ["Ga", 0.1667, 0.8333, 0.116], ["Ga", 0.0, 0.0, 0.116], ["Ga", 0.1667, 0.3333, 0.116], ["Ga", 0.3333, 0.6667, 0.116], ["Ga", 0.3333, 0.1667, 0.116], ["Ga", 0.5, 0.5, 0.116], ["Ga", 0.6667, 0.8333, 0.116], ["Ga", 0.5, 0.0, 0.116], ["Ga", 0.6667, 0.3333, 0.116], ["Ga", 0.8333, 0.6667, 0.116], ["Ga", 0.8333, 0.1667, 0.116], ["N", 0.1667, 0.6667, 0.1303], ["N", 0.3333, 1.0, 0.1303], ["N", 0.1667, 0.1667, 0.1303], ["N", 0.3333, 0.5, 0.1303], ["N", 0.5, 0.8333, 0.1303], ["N", 0.5, 0.3333, 0.1303], ["N", 0.6667, 0.6667, 0.1303], ["N", 0.8333, 1.0, 0.1303], ["N", 0.6667, 0.1667, 0.1303], ["N", 0.8333, 0.5, 0.1303], ["N", 0.0, 0.8333, 0.1303], ["N", 1.0, 0.3333, 0.1303], ["Ga", 0.1667, 0.6667, 0.174], ["Ga", 0.3333, 1.0, 0.174], ["Ga", 0.1667, 0.1667, 0.174], ["Ga", 0.3333, 0.5, 0.174], ["Ga", 0.5, 0.8333, 0.174], ["Ga", 0.5, 0.3333, 0.174], ["Ga", 0.6667, 0.6667, 0.174], ["Ga", 0.8333, 1.0, 0.174], ["Ga", 0.6667, 0.1667, 0.174], ["Ga", 0.8333, 0.5, 0.174], ["Ga", 0.0, 0.8333, 0.174], ["Ga", 1.0, 0.3333, 0.174], ["N", 0.0, 0.5, 0.1883], ["N", 0.1667, 0.8333, 0.1883], ["N", 0.0, 0.0, 0.1883], ["N", 0.1667, 0.3333, 0.1883], ["N", 0.3333, 0.6667, 0.1883], ["N", 0.3333, 0.1667, 0.1883], ["N", 0.5, 0.5, 0.1883], ["N", 0.6667, 0.8333, 0.1883], ["N", 0.5, 0.0, 0.1883], ["N", 0.6667, 0.3333, 0.1883], ["N", 0.8333, 0.6667, 0.1883], ["N", 0.8333, 0.1667, 0.1883], ["Ga", 0.0, 0.5, 0.232], ["Ga", 0.1667, 0.8333, 0.232], ["Ga", 0.0, 0.0, 0.232], ["Ga", 0.1667, 0.3333, 0.232], ["Ga", 0.3333, 0.6667, 0.232], ["Ga", 0.3333, 0.1667, 0.232], ["Ga", 0.5, 0.5, 0.232], ["Ga", 0.6667, 0.8333, 0.232], ["Ga", 0.5, 0.0, 0.232], ["Ga", 0.6667, 0.3333, 0.232], ["Ga", 0.8333, 0.6667, 0.232], ["Ga", 0.8333, 0.1667, 0.232], ["N", 0.1667, 0.6667, 0.2463], ["N", 0.3333, 1.0, 0.2463], ["N", 0.1667, 0.1667, 0.2463], ["N", 0.3333, 0.5, 0.2463], ["N", 0.5, 0.8333, 0.2463], ["N", 0.5, 0.3333, 0.2463], ["N", 0.6667, 0.6667, 0.2463], ["N", 0.8333, 1.0, 0.2463], ["N", 0.6667, 0.1667, 0.2463], ["N", 0.8333, 0.5, 0.2463], ["N", 0.0, 0.8333, 0.2463], ["N", 1.0, 0.3333, 0.2463], ["H", 0.3333, 1.0, 0.269], ["H", 0.1667, 0.1667, 0.269], ["H", 0.3333, 0.5, 0.269], ["H", 0.5, 0.8333, 0.269], ["H", 0.6667, 0.6667, 0.269], ["H", 0.6667, 0.1667, 0.269], ["H", 0.8333, 0.5, 0.269], ["H", 0.0, 0.8333, 0.269], ["H", 1.0, 0.3333, 0.269], ["Er", 0.8465, 0.9455, 0.7623], ["O", 0.8239, 0.6902, 0.668], ["O", 0.0586, 0.5356, 0.8445], ["O", 0.1567, 0.8258, 0.6692], ["O", 0.6392, 0.8243, 0.7883], ["Er", 0.5032, 0.2788, 0.705], ["O", 0.0213, 0.6677, 0.9076], ["O", 0.5251, 0.541, 0.9572], ["O", 0.8026, 0.1617, 0.8423], ["Hf", 0.6663, 0.0254, 0.6965], ["O", 0.8401, 0.6684, 0.9549], ["O", 0.5257, 0.1852, 0.8029], ["O", 0.8196, 0.1618, 0.6695], ["O", 0.5567, 0.2216, 0.9002], ["Hf", 0.5016, 0.0624, 0.7599], ["O", 0.6975, 0.8422, 0.9573], ["O", 0.2992, 0.9621, 0.7366], ["O", 0.521, 0.6798, 0.9062], ["O", 0.882, 0.7704, 0.7811], ["O", 0.0841, 0.6651, 0.7845], ["O", 0.7192, 0.4422, 0.7815], ["O", 0.4525, 0.2252, 0.7529], ["O", 0.4971, 0.2246, 0.6572], ["Er", 0.0229, 0.161, 0.7036], ["O", 0.6944, 0.3673, 0.9598], ["O", 0.7181, 0.5346, 0.9011], ["O", 0.0025, 0.0005, 0.9589], ["O", 0.3898, 0.3804, 0.9], ["Hf", 0.232, 0.1316, 0.7509], ["Er", 0.3256, 0.8093, 0.6992], ["Hf", 0.1052, 0.803, 0.7532], ["Hf", 0.1912, 0.6755, 0.9318], ["O", 0.6996, 0.7477, 0.7364], ["Er", 0.0581, 0.3813, 0.8765], ["O", 0.3643, 0.8406, 0.9105], ["Hf", 0.2191, 0.6847, 0.8195], ["O", 0.6908, 0.0161, 0.8984], ["O", 0.6562, 0.8466, 0.6704], ["Er", 0.3975, 0.0441, 0.9263], ["O", 0.6466, 0.487, 0.7163], ["Er", 0.9003, 0.5735, 0.8658], ["O", 0.4864, 0.9617, 0.6691], ["Er", 0.0817, 0.2314, 0.803], ["O", 0.8452, 0.856, 0.9059], ["O", 0.0046, 0.994, 0.669], ["Er", 0.0341, 0.8683, 0.929], ["O", 0.0557, 0.148, 0.7559], ["Er", 0.7839, 0.3045, 0.8047], ["O", 0.292, 0.2687, 0.7882], ["Er", 0.8715, 0.0011, 0.8637], ["Hf", 0.6993, 0.1902, 0.878], ["O", 0.2191, 0.0394, 0.9115], ["O", 0.5199, 0.0169, 0.8575], ["O", 0.1611, 0.6847, 0.7283], ["O", 0.0689, 0.9988, 0.8547], ["Er", 0.6699, 0.686, 0.8205], ["Hf", 0.999, 0.8291, 0.6899], ["Hf", 0.8376, 0.484, 0.9336], ["Hf", 0.5056, 0.8284, 0.8824], ["O", 0.2186, 0.3439, 0.9582], ["O", 0.9282, 0.69, 0.7265], ["Er", 0.8577, 0.0492, 0.9348], ["Hf", 0.4933, 0.7013, 0.7579], ["O", 0.1887, 0.8358, 0.9573], ["O", 0.2835, 0.2531, 0.7116], ["O", 0.167, 0.9735, 0.7856], ["O", 0.9894, 0.3548, 0.7888], ["O", 0.4067, 0.9104, 0.7956], ["O", 0.9968, 0.1677, 0.8963], ["Hf", 0.2858, 0.45, 0.6918], ["O", 0.1418, 0.3035, 0.6643], ["O", 0.0613, 0.9566, 0.7264], ["O", 0.8168, 0.034, 0.7218], ["O", 0.9205, 0.0039, 0.8112], ["O", 0.4291, 0.5912, 0.72], ["O", 0.6592, 0.8403, 0.8506], ["O", 0.4456, 0.1104, 0.9706], ["Hf", 0.3486, 0.4912, 0.9322], ["O", 0.503, 0.8714, 0.7328], ["Hf", 0.7489, 0.5972, 0.7527], ["O", 0.1476, 0.2994, 0.8474], ["Er", 0.1172, 0.5074, 0.7559], ["O", 0.6896, 0.106, 0.7791], ["O", 0.5593, 0.5555, 0.7772], ["Hf", 0.4996, 0.3555, 0.7956], ["O", 0.5504, 0.4716, 0.835], ["O", 0.1661, 0.8241, 0.8352], ["O", 0.5994, 0.1461, 0.7184], ["O", 0.2978, 0.6265, 0.6694], ["Er", 0.3594, 0.0288, 0.8316], ["Er", 0.6292, 0.6574, 0.6924], ["O", 0.0135, 0.5307, 0.9579], ["Hf", 0.0187, 0.8751, 0.8192], ["O", 0.865, 0.3704, 0.8984], ["Er", 0.6093, 0.9634, 0.8172], ["O", 0.122, 0.387, 0.7186], ["O", 0.2084, 0.5258, 0.9072], ["O", 0.3214, 0.6436, 0.9587], ["O", 0.8258, 0.1821, 0.9605], ["O", 0.4665, 0.4806, 0.6666], ["O", 0.8579, 0.7135, 0.8409], ["Er", 0.2044, 0.1843, 0.8807], ["O", 0.3801, 0.7373, 0.847], ["Hf", 0.6872, 0.6946, 0.9295], ["Hf", 0.5425, 0.3734, 0.8755], ["O", 0.7179, 0.3611, 0.8508], ["O", 0.3096, 0.6146, 0.7818], ["O", 0.3823, 0.2084, 0.8543]]}, "definitions": "The barrier for holes is the channel's valence edge less the insulator's, and that for electrons is the insulator's conduction edge less the channel's. By our own rule, the glass's valence edge passes over one filled level for every 20 anions, which in oxides usually puts it 0.2 to 0.7 eV under the highest, and with nitrogen can put it further. Its conduction edge passes over up to as many empty levels that are spread over fewer than ten atoms.", "notes_on_the_results": {"known_limit": "Against 12 measured cases on GaN and SiC, ten of this method's conduction edges were within about 0.8 eV, as often high as low. MgO's was about 3 eV too low, and that of an oxide of Al and Ti 1.5 eV too high. So a change in the barrier for electrons between insulators was no better than predicting none. Where our DFT code holds a lanthanide's 4f shell in the core, it uses pslibrary's PAW files with an added f projector. That projector was set by agreement with VASP, so a repeat in VASP isn't wholly independent. "}, "run_times": ["r²SCAN and HSE06 on the channel's crystal in our DFT code (4 atoms): 11 s on 16 vCPUs (Intel Xeon).", "melt, quench and vibrations of the glass with PET-MAD, 6 runs (99 atoms): 1,912 to 2,862 s each on 4 vCPUs (AMD EPYC).", "r²SCAN relaxation of the glass in our DFT code, 6 runs (99 atoms): 216 to 618 s each on 16 vCPUs (AMD EPYC, Intel Xeon).", "levels of the glass in our DFT code, once with HSE06 and twice with dielectric-dependent PBE0, 6 runs (99 atoms): 342 to 665 s each on 16 vCPUs (AMD EPYC, Intel Xeon).", "melt and quench of the insulator on the channel with PET-MAD, 10 runs (276 atoms): 792 to 3,692 s each on 16 vCPUs (AMD EPYC).", "r²SCAN relaxation of the stack in our DFT code, 10 runs (366 atoms): 374 to 838 s each on 16 vCPUs (AMD EPYC, Intel Xeon)."]}